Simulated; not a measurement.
{"formula": "PdSe6Br2", "space_group": "P-1", "property": "Seebeck coefficient against doping and temperature", "of": {"carriers": "holes"}, "method": {"name": "Boltzmann equation at a constant relaxation time, on r²SCAN's bands with spin–orbit coupling and without rVV10", "program": "The DFT code and BoltzTraP2 26.3.1", "known_error": "In our tests on 18 doped crystals with gaps under 1 eV in r²SCAN, it missed 76 measured coefficients by 24 μV/K in the median, and nine in ten by under 100."}, "notes": ["BoltzTraP2 interpolated the bands from 624 k-points that symmetry leaves distinct, and misses further points near the edges by about 1 meV.", "Each mass is that of one parabolic band with as many holes and the same conductivity or Seebeck coefficient. Those are of the holes alone, and count the undoped crystal's own among them.", "The values without an axis are for grains of all orientations side by side. In so low a symmetry the axes are the conductivity's principal ones, which are found anew at each doping and temperature.", "While one sign of carrier conducts, the coefficient depends on how the relaxation time changes with energy, and not on its length. The second set of values has scattering in proportion to the density of states, which in doped crystals missed measurements by more, nearly always falling short, and sometimes had the wrong sign.", "The highest power factor is sought among the dopings of 10¹⁷ to 10²¹ per cm³ that give the coefficient the carriers' own sign, and leave the Fermi level within 0.5 eV of the gap.", "Doping only moves the Fermi level in the static crystal's bands, which is crude at 10²¹ per cm³. Phonon drag and polarons are left out, and whether the crystal can be so doped or so heated isn't calculated."], "caution": "Some of these results are doubtful; see the notes after them.", "structure": {"cell": {"a": 4.367, "b": 7.592, "c": 8.025, "alpha": 66.25, "beta": 87.29, "gamma": 80.66}, "sites": [["Pd", "1a", 0, 0, 0], ["Se", "2i", 0.065, 0.5177, 0.7607], ["Se", "2i", 0.156, 0.73, 0.2859], ["Se", "2i", 0.1749, 0.2142, 0.4879], ["Br", "2i", 0.4026, 0.831, 0.8674]], "relaxed_in": "r²SCAN+rVV10", "starting_structure": "a calculated one from the Materials Project"}, "values": {"net_doping_per_cm3": [1e+18, 1e+19, 1e+20, 1e+21], "seebeck_coefficient_microvolt_per_K": {"300 K": [543, 346, 163, 52], "600 K": [639, 444, 253, 102], "900 K": [48, 468, 313, 143]}, "seebeck_coefficient_with_scattering_by_density_of_states_microvolt_per_K": {"300 K": [487, 291, 113, -1], "600 K": [573, 376, 184, 30], "900 K": [263, 415, 236, 66]}, "seebeck_coefficient_by_axis_microvolt_per_K": {"best conducting": {"300 K": [538, 341, 157, 45], "600 K": [633, 436, 245, 99], "900 K": [-256, 490, 310, 147]}, "second": {"300 K": [545, 348, 164, 45], "600 K": [632, 437, 244, 94], "900 K": [437, 461, 300, 136]}, "third": {"300 K": [563, 366, 186, 78], "600 K": [672, 489, 296, 119], "900 K": [244, 430, 346, 148]}}, "conductivity_over_relaxation_time_1e18_per_ohm_m_s": {"300 K": [0.021, 0.21, 2.0, 14], "600 K": [0.017, 0.17, 1.7, 12], "900 K": [0.049, 0.15, 1.4, 11]}, "conductivity_over_relaxation_time_by_axis_1e18_per_ohm_m_s": {"best conducting": {"300 K": [0.031, 0.31, 2.9, 18], "600 K": [0.024, 0.24, 2.3, 16], "900 K": [0.072, 0.19, 1.8, 14]}, "second": {"300 K": [0.024, 0.24, 2.3, 15], "600 K": [0.02, 0.2, 1.9, 13], "900 K": [0.039, 0.16, 1.4, 11]}, "third": {"300 K": [0.0075, 0.075, 0.75, 8.6], "600 K": [0.008, 0.08, 0.8, 8.0], "900 K": [0.034, 0.086, 0.78, 7.0]}}, "undoped_seebeck_coefficient_microvolt_per_K": {"600 K": -212, "900 K": -162}, "undoped_seebeck_coefficient_with_scattering_by_density_of_states_microvolt_per_K": {"600 K": 263, "900 K": 102}, "undoped_seebeck_coefficient_by_axis_microvolt_per_K": {"best conducting": {"600 K": -637, "900 K": -444}, "second": {"600 K": 241, "900 K": 32}, "third": {"600 K": 565, "900 K": 462}}, "undoped_conductivity_over_relaxation_time_1e18_per_ohm_m_s": {"600 K": 0.0015, "900 K": 0.049}, "undoped_conductivity_over_relaxation_time_by_axis_1e18_per_ohm_m_s": {"best conducting": {"600 K": 0.0027, "900 K": 0.086}, "second": {"600 K": 0.001, "900 K": 0.034}, "third": {"600 K": 0.00086, "900 K": 0.028}}, "undoped_carriers_of_each_sign_per_cm3": {"600 K": 3.6e+16, "900 K": 1.4e+18}, "fermi_level_below_the_valence_band_top_eV": {"300 K": [-0.1, -0.04, 0.04, 0.19], "600 K": [-0.26, -0.14, -0.01, 0.17], "900 K": [-0.4, -0.27, -0.09, 0.13]}, "conductivity_mass_in_electron_masses": {"300 K": [1.3, 1.3, 1.4, 2.0], "600 K": [1.6, 1.6, 1.7, 2.3], "900 K": [2.0, 2.0, 2.1, 2.6]}, "seebeck_mass_in_electron_masses": {"300 K": [1.5, 1.5, 1.5, 1.8], "600 K": [1.6, 1.6, 1.6, 1.8], "900 K": [1.7, 1.7, 1.8, 1.9]}, "highest_power_factor_over_relaxation_time_1e10_W_per_m_K2_s": {"300 K": 5.4, "600 K": 14, "900 K": 22}, "doping_at_that_power_factor_per_cm3": {"300 K": 1e+20, "600 K": 4e+20, "900 K": 8e+20}, "seebeck_coefficient_at_that_power_factor_microvolt_per_K": {"300 K": 140, "600 K": 145, "900 K": 155}, "gap_of_these_bands_eV": 0.93}, "ground_state": {"method": "r²SCAN+rVV10", "program": "dft", "energy_above_hull_meV_per_atom": 4, "magnetic_order": "none"}, "notes_on_the_results": {"notes": ["The undoped crystal's own electrons and holes change the coefficient by 10 μV/K or more up to 10¹⁹ per cm³ at 900 K, and the second set's often at heavier doping and lower temperature too. Those values hang on the gap, and on giving electrons and holes the same relaxation time. r²SCAN usually makes a gap too narrow. HSE06 gives these bands a gap of 1.60 eV.", "The bands have a gap of 0.93 eV, against a gap of 0.95 eV without spin–orbit coupling.", "Within 0.3 eV of their top, the valence bands have maxima at the zone-boundary point k = (0.5, 0.5, 0.5) (one valley). Here k is in the reciprocal axes of the conventional cell. Valleys with a barrier of under 15 meV between them count as one.", "The undoped values hang on the gap, and the coefficient above all on the assumption that electrons and holes have the same relaxation time. At 600 and 900 K the two sets disagree even in its sign, so the bands alone don't settle it. At 600 K they hold only for a perfect crystal, since a real one's defects can outnumber so few carriers. At 300 K the gap is too wide for the sums to give them.", "The remaining notes are on the crystal's structure and ground state.", "In our tests on compounds of Rh, Ir, Pd, Pt or Au with oxygen or a halogen, so narrow a gap in r²SCAN+rVV10 was typically 45 to 65% narrower than HSE06's, which may itself be too wide."]}, "run_times": {"this_property": ["r²SCAN single point (9 atoms, 48 k-points): 9 s on 4 vCPUs (AMD EPYC).", "r²SCAN single point (9 atoms, 180 k-points): 11 s on 16 vCPUs (AMD EPYC).", "r²SCAN single point with band energies, 3 runs (9 atoms, 96 k-points): from 11 s (bands at 53 k-points) to 15 s (bands at 288 k-points) on 16 vCPUs (AMD EPYC), summing to 37 s.", "r²SCAN+SOC single point with band energies, 4 runs (9 atoms, 96 k-points): from 39 s (bands at 91 k-points) to 2.1 min (bands at 266 k-points) on 16 vCPUs (Intel Xeon), summing to 4.7 min.", "BoltzTraP2, band interpolation and Boltzmann transport (9 atoms, 9 bands, 624 irreducible k-points): 12 s on 4 vCPUs (AMD EPYC).", "BoltzTraP2, band interpolation and search for valleys (9 atoms, 9 bands, 624 irreducible k-points): 7 s on 4 vCPUs (AMD EPYC).", "Together these used 90 vCPU-minutes."]}}